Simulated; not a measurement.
{"formula": "Pb2CdO2Cl2", "space_group": "C2/m", "property": "orbital make-up of the electronic states", "method": {"name": "r²SCAN+rVV10, with Löwdin's projections of the states", "program": "our DFT code", "known_error": "In our tests on 61 crystals, our DFT code and VASP agreed within 0.05 eV on a centre and 1 point on a share nine times in ten, but another choice of orbitals often changes a share by 10 to 60% of itself, and typically moves a centre by 0.1 eV, or by 0.3 for an early metal's d and 0.7 for a metal's p."}, "notes": ["Our DFT code projects the states on free atoms' orbitals, made orthogonal by Löwdin's method, and our own script averages over energy, so counts and shares are approximate.", "A shell's centre is the mean energy of the middle 80% of its filled states, over all its element's atoms, and its marks are the means around their 10% and 90% points. Its count includes its share of the bonds, so a formally empty shell has one too.", "What a shell has below the lowest energy that is counted, as in the 2s bands of N, O and F, is left out, so its count can be short.", "In our tests against measurement (in arXiv:1505.05245 and arXiv:2007.11150), r²SCAN put the d states of Zn and Cd 1.6 to 3.2 eV too high.", "Energies are from the valence-band top, and states are counted down to −12 eV, or −17 for Pb 6s and Cd 4d. A shell may have gaps between its marks, so its centre is a mean and needn't be a level. Weight in a distant band can pull a mark far out, and the centre too.", "The shares of the highest filled and the lowest empty state are means over any states that are degenerate with them. Those within 0.3 eV can differ, since a flatter band nearby can outweigh that state.", "The rest of the states lies in shells that aren't named, such as most elements' outer s, or in no orbital, as between the atoms. Most metals' empty p shells aren't projected on, so their neighbours' counts and shares take in part of that weight.", "These states are calculated without spin–orbit coupling, which would split Pb 6p.", "The remaining notes are on the crystal's structure and ground state.", "The gap in r²SCAN+rVV10 is typically 20 to 30% too narrow, by our tests.", "With spin–orbit coupling a gap in r²SCAN+rVV10 is usually too narrow, so it needn't be nearer the real one than the gap without."], "structure": {"cell": {"a": 12.288, "b": 3.807, "c": 7.677, "beta": 123.52}, "sites": [["Pb", "4i", 0.183, 0, 0.7587], ["Cd", "2a", 0, 0, 0], ["O", "4i", 0.1947, 0, 0.0688], ["Cl", "4i", 0.432, 0, 0.7014]], "relaxed_in": "r²SCAN+rVV10", "starting_structure": "a calculated one from the Materials Project"}, "values": {"filled_shells": {"Pb 6s": {"electrons_per_atom": 1.8, "centre_eV": -5.8, "lower_mark_eV": -7.7, "upper_mark_eV": -0.7}, "Pb 6p": {"electrons_per_atom": 1.0, "centre_eV": -2.61, "lower_mark_eV": -4.7, "upper_mark_eV": -0.7}, "Cd 4d": {"electrons_per_atom": 9.9, "centre_eV": -7.14, "lower_mark_eV": -7.6, "upper_mark_eV": -5.8}, "O 2p": {"electrons_per_atom": 5.0, "centre_eV": -2.37, "lower_mark_eV": -6.0, "upper_mark_eV": -0.7}, "Cl 3p": {"electrons_per_atom": 5.6, "centre_eV": -2.53, "lower_mark_eV": -4.2, "upper_mark_eV": -1.3}}, "shares_within_0.3_eV_of_the_valence_band_top_percent": {"O 2p": 54, "Pb 6s": 19, "Cl 3p": 13, "Pb 6p": 10, "Cd 4d": 2, "the rest": 2}, "shares_within_0.3_eV_of_the_conduction_band_bottom_percent": {"Pb 6p": 75, "O 2p": 7, "Cl 3p": 2, "Pb 6s": 2, "the rest": 13}, "shares_of_the_highest_filled_state_percent": {"O 2p": 50, "Cl 3p": 21, "Pb 6s": 15, "Pb 6p": 7, "Cd 4d": 4, "the rest": 2}, "shares_of_the_lowest_empty_state_percent": {"Pb 6p": 76, "O 2p": 7, "Pb 6s": 2, "the rest": 14}}, "ground_state": {"method": "r²SCAN+rVV10", "program": "our DFT code", "energy_above_hull_meV_per_atom": 0, "magnetic_order": "none"}, "run_times": {"this_property": ["Our DFT code, r²SCAN+rVV10 single point with density of states (7 atoms, 8×8×8 k-mesh, 16×16×16 k-mesh for the density of states): 33 s on 16 vCPUs (AMD EPYC)."]}}